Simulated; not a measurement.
{"step": "CHCCC* → CCCC* + H*", "face": "RuAl(110)", "about": "Part of a network of reactions for the thermal atomic layer deposition of RuAl on itself. The slab was cut from the crystal at rev-vdW-DF2's lattice (a = 2.993 Å), and is 6.3 Å thick, with its lowest 50% of atoms held and Al and Ru outermost. In rev-vdW-DF2 its surface energy is 42% above that of the lowest face that was tried, (100), at chemical potentials midway between those of the film's equilibria with its two neighbouring solids. In rev-vdW-DF2's tests of this slab with Cl, CO and an adatom, a finer k-mesh than the energies' moved an energy of adsorption by up to 0.007 eV (0.4%), a wider cell (where the site was the same) by 0.01 eV (0.6%), and more held layers by 0.05 eV (2.7%), where the percentages are of those energies' mean size. The clean slab has no moment in rev-vdW-DF2, but r²SCAN+rVV10 has a magnetic state that is 1 meV an atom lower, which isn't used.", "method": "Plane-wave PAW DFT in our DFT code. rev-vdW-DF2 made the structures and vibrations, from starts that learned potentials proposed, and r²SCAN+rVV10, optB88-vdW and RPBE are single points on those structures. optB88-vdW is close kin to rev-vdW-DF2, so their agreement shows little, and RPBE has no dispersion, so it binds large fragments too weakly. A star marks what is adsorbed. Each fragment is alone in its cell on a clean face, where a film that grows is crowded and rough. Energies are electronic, with no zero-point energy unless they say so. The slab is Al32Ru32, with its lowest 32 atoms held, in a cell of 1.01 nm² by 22.5 Å, with a dipole correction. Its k-mesh is 2×2 shifted for structures and 3×3 for energies, which are extrapolated from a Gaussian smearing of 0.2 eV. Each energy had a search for lower electronic states. rev-vdW-DF2's also tested for a magnet, and the other methods have spin only where it found one. Wavenumbers are with the slab held still, so by the reduced mass the stretch of a bond to one of its atoms is too low, by up to about half where that atom is much the lighter. Reactants and products are each at their lowest found, and apart, from runs that aren't among those timed here. Atoms count as bonded within 1.22 times the sum of their covalent radii plus 0.1 Å, and hollows of different stacking aren't told apart.", "search": "The learned potential PET-MAD began 18 scans and 40 guesses with the bonds half made, and refined the lowest, which it also tried at 24 other places. Another learned potential climbed from 32 copies of the lowest tops. DFT tried 1 of the lowest paths, and a lower one may exist. Moves between sites and conformers are taken to be faster than the step. One calculator jumped between all these structures, which is the likely cause of any warning on its trajectory's energy.", "known_errors": ["Against 15 barriers of small molecules on Ru, Rh, Ir and NiAl, derived from measurements (three are those of functionals that match molecular beams, one of them RPBE), the mean absolute error was 0.41 eV (46% of the mean size) in rev-vdW-DF2, 0.50 (55%) in r²SCAN+rVV10, 0.35 (39%) in optB88-vdW and 0.16 (18%) in RPBE. On average rev-vdW-DF2 put the 7 from the gas 0.56 eV (77%) too low, the 5 splittings on the surface 0.29 eV (31%) too low and the 3 recombinations 0.28 eV (22%) too high. In rev-vdW-DF2, 29 differences between them of over 0.2 eV (0.87 on average) were 58% off, and 86% had the right sign. So rev-vdW-DF2 missed our pass mark (0.2 eV and 25%, with differences under 50% off and 85% right in sign). RPBE met it. Trends between faces are barely tested. No measured case had a halogen, a precursor or a large ligand, or was on Mo or a silicide.", "A random 162 steps were searched again on PET-MAD alone, about three times as hard and from another seed. In rev-vdW-DF2 its top was over 0.1 eV lower (about 14% of a typical barrier) in 24, and that much higher in 11. Only 10 of the lower ones were converged saddles that lead to the products, and those were at most 0.5 eV lower.", "As a test of the program alone, VASP made r²SCAN+rVV10 single points on the same structures for 1099 steps of smaller fragments without spin. Its barriers differed from our DFT code's by a mean 0.004 eV (0.6% of their mean size), and by at most 0.03."], "outcome": "The top is a saddle that was converged on DFT's forces, with a negative curvature along its mode. DFT relaxations from its two sides gave the structures before and after it. Those could stop at 0.05 eV/Å, so either may be a shelf and no true minimum.", "top_above_the_reactants_eV": {"rev-vdW-DF2": 0.64, "r²SCAN+rVV10": 0.65, "optB88-vdW": 0.68, "RPBE": 0.69, "range": "0.05 eV, 8% of their mean size (0.04 eV without RPBE)"}, "reaction_energy_eV": {"rev-vdW-DF2": -0.07, "r²SCAN+rVV10": -0.16, "optB88-vdW": -0.04, "RPBE": -0.01, "range": "0.15 eV, of values near zero (0.12 eV without RPBE)", "signs": "too near zero to tell"}, "rates": {"about": "By transition-state theory, at kT/h over the highest in free energy of the top and the two sides, with no tunnelling, diffusion or count of equivalent paths. Where two fragments meet, a constant is per site, and is to be multiplied by both coverages. The adsorbate's atoms vibrate harmonically on a rigid slab, with imaginary modes and those under 50 cm⁻¹ raised to that, which understates the entropy of what is loosely bound.", "°C": [200, 300, 400], "forward": {"rev-vdW-DF2_zero_point_change_to_the_top_eV": -0.13, "rev-vdW-DF2_prefactor_over_the_top_at_300_°C_per_s": "1.2e+13", "log10_rate_constant_per_s": {"rev-vdW-DF2": [7.6, 8.6, 9.3], "r²SCAN+rVV10": [7.5, 8.5, 9.3], "optB88-vdW": [7.1, 8.2, 9.0], "RPBE": [7.0, 8.2, 8.9], "range": [0.6, 0.4, 0.4], "range_without_RPBE": [0.5, 0.4, 0.3]}}, "backward": {"rev-vdW-DF2_zero_point_change_to_the_top_eV": -0.04, "rev-vdW-DF2_prefactor_over_the_top_at_300_°C_per_s": "1.3e+13", "log10_rate_constant_per_s": {"rev-vdW-DF2": [5.9, 7.2, 8.1], "r²SCAN+rVV10": [4.8, 6.3, 7.4], "optB88-vdW": [5.8, 7.1, 8.0], "RPBE": [6.0, 7.3, 8.2], "range": [1.2, 1.0, 0.8], "range_without_RPBE": [1.1, 0.9, 0.7]}}}, "in_rev-vdW-DF2": {"apart": {"CHCCC*": "C to 1 Al and 2 Ru (×2); C to 1 Al and 1 Ru; C to 2 Al and 1 Ru", "CCCC*": "C to 1 Al and 2 Ru (×2); C to 1 Al and 1 Ru (×2)", "H*": "H to 2 Ru"}, "along_the_path": {"before": {"eV_against_the_top_on_the_structures_mesh": -0.64, "parting_C4–H5_Å": 1.11, "bonded": "C to 1 Al and 2 Ru (×2); C to 1 Al and 1 Ru; C to 2 Al and 1 Ru"}, "top": {"eV_against_the_top_on_the_structures_mesh": 0.0, "parting_C4–H5_Å": 1.56, "bonded": "C to 1 Al and 2 Ru (×2); C to 1 Al and 1 Ru (×2); H to 1 Ru"}, "after": {"eV_against_the_top_on_the_structures_mesh": -0.78, "parting_C4–H5_Å": 3.07, "bonded": "C to 1 Al and 2 Ru (×2); C to 1 Al and 1 Ru (×2); H to 2 Ru"}}, "at_the_top": {"bonds_to_the_slab_Å": {"C1–Ru(s)": [2.0, 2.08], "C1–Al(s)": [2.11], "C2–Ru(s)": [2.18], "C2–Al(s)": [2.31], "C3–Ru(s)": [2.23], "C3–Al(s)": [2.32], "C4–Ru(s)": [1.97, 2.07], "C4–Al(s)": [2.12], "H5–Ru(s)": [1.71]}, "own_bonds_Å": {"C1–C2": 1.35, "C2–C3": 1.4, "C3–C4": 1.34}, "bader_charge_e": -1.9, "bader_charges_e": {"C1": -0.63, "C2": -0.36, "C3": -0.3, "C4": -0.59, "H5": -0.02}, "work_function_eV": {"clean": 4.91, "with_it": 5.01}, "d_band_centre_of_the_bonded_atoms_when_clean_eV": -0.83, "largest_move_of_a_slab_atom_Å": 0.27, "wavenumbers_cm-1": "906i 253 291 308 317 380 407 467 480 510 536 893 1414 1541 1694", "structure_Å": "C1 0.00 0.00 1.31; C2 -0.08 -1.32 1.58; C3 0.59 -2.54 1.62; C4 0.56 -3.85 1.29; H5 -0.04 -5.18 1.84; Al(s) 1.36 -0.74 -0.13; Ru(s) -1.52 -0.69 0.06; Ru(s) 0.27 1.60 0.15; Al(s) -0.80 -3.09 -0.15; Ru(s) 2.06 -3.16 0.06; Ru(s) 0.30 -5.46 0.19"}}, "run_times": ["a search for a fragment's poses with the learned potential PET-MAD (69 atoms): 185 s on 16 vCPUs (Intel Xeon).", "a search for a step's saddles with the learned potential PET-MAD (69 atoms): 351 s on 16 vCPUs (AMD EPYC).", "rev-vdW-DF2 search for a saddle and its ends in our DFT code, with the learned potential PET-MAD choosing the steps (69 atoms): 551 s on 16 vCPUs (Intel Xeon).", "rev-vdW-DF2 relaxation of a slab in our DFT code (64 atoms): 22 s on 16 vCPUs (AMD EPYC).", "rev-vdW-DF2 single point on a slab in our DFT code, with a search for lower electronic states, 3 runs (64 to 69 atoms): 40 to 566 s each on 16 vCPUs (Intel Xeon).", "r²SCAN+rVV10 single point on a slab in our DFT code, with a search for lower electronic states, 2 runs (64 to 69 atoms): 60 to 149 s each on 16 vCPUs (AMD EPYC).", "optB88-vdW single point on a slab in our DFT code, with a search for lower electronic states, 2 runs (64 to 69 atoms): 44 to 61 s each on 16 vCPUs (AMD EPYC, Intel Xeon).", "RPBE single point on a slab in our DFT code, with a search for lower electronic states, 2 runs (64 to 69 atoms): 22 to 37 s each on 16 vCPUs (AMD EPYC, Intel Xeon).", "searches for saddles and their ends with a learned potential, and not DFT (69 atoms): 20 s on one shared H100.", "rev-vdW-DF2 force constants of an adsorbate by finite differences in our DFT code (69 atoms): 475 s on 16 vCPUs (Intel Xeon)."]}